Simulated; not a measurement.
{"formula": "Ni4Ge3Si", "space_group": "P2_1/m", "property": "dilute substitutional solute", "of": {"solute": "Au"}, "method": {"name": "r²SCAN supercell, relaxed in a fixed cell and corrected for its strain", "program": "dft", "known_error": "In pure non-magnetic metals, plain r²SCAN missed 22 measured heats of solution by 0.13 eV on average and up to 0.5, 32 changes of volume by 0.6 Å³ and up to 3.8, with transition metals' the worst, and 18 bindings with a vacancy by 0.07 eV and up to 0.2, and all three heats at saturation were 0.3 to 0.7 eV too high; no compound was checked."}, "notes": ["One atom of Au took the place of one of Ni or Si or Ge in a supercell of 96 atoms that repeats every 10.6 Å, and the atoms were relaxed in the fixed cell. Each of eight unlike sites was calculated.", "No site between the atoms was calculated. Each relaxation kept its starting symmetry, so a lower form with less would have been missed. Zero-point motion and the entropy of vibrations are left out.", "An element's sites are numbered in the order in which the structure lists them."], "structure": {"cell": {"a": 5.28, "b": 3.406, "c": 11.514, "beta": 90.03}, "sites": [["Ni", "2e", 0.001, 0.25, 0.0984], ["Ni", "2e", 0.482, 0.25, 0.1567], ["Ni", "2e", 0.502, 0.25, 0.6577], ["Ni", "2e", 0.9933, 0.25, 0.5986], ["Ge", "2e", 0.3103, 0.25, 0.4579], ["Ge", "2e", 0.3122, 0.25, 0.9554], ["Ge", "2e", 0.8114, 0.25, 0.2903], ["Si", "2e", 0.8144, 0.25, 0.7921]], "relaxed_in": "r²SCAN", "starting_structure": "an ordered model of a disordered alloy, made by putting other elements into a structure from the Materials Project or the Crystallography Open Database and relaxing it with the learned potential PET-OMat"}, "values": {"replaces": "Ni", "site": ["Ni", "2e", 0.001, 0.25, 0.0984], "heat_of_solution_from_its_element_eV": 0.88, "chemical_potential_of_the_replaced_atom_for_that_heat_from_its_element_eV": -0.53, "heat_of_solution_at_saturation_eV": 0.88, "change_of_volume_Å3_per_solute_atom": 9.5}, "ground_state": {"method": "r²SCAN", "program": "dft", "energy_above_hull_meV_per_atom": 21, "magnetic_order": "none"}, "notes_on_the_results": {"notes": ["Its heat of solution on Ni1 is 0.88 eV, counted from fcc Au (space group Fm-3m). That is for the growth of the host that favours the solute most, with a chemical potential, counted from the element at 0 K, of −0.53 eV for Ni, in equilibrium with elemental Ge and solid Ni₂Si from the Materials Project. It would be 0.89 eV on Ni2, 0.89 eV on Si, 0.90 eV on Ge2, 0.91 eV on Ni3, 0.94 eV on Ni4, 1.03 eV on Ge1 and 1.10 eV on Ge3, in the growth that favours each. None of the compounds of Au that were calculated would form first in that growth, so the heat at saturation is the same. The higher that is, the less dissolves. The host lies 21 meV per atom above its competing phases, which set the chemical potentials. Its own atoms' are on average that much higher, and one element's may be several times that, which would shift the heats.", "Relaxing moves the nearest atoms: 4 Ge by 0.16 Å outwards on average; 2 Si by 0.15 Å outwards on average; 1 Ni by 0.05 Å outwards. By the cell's stress and the host's bulk modulus, each atom of Au would swell the crystal by 9.5 Å³, or 74% of a mean atom's volume. For the fixed cell's strain, 0.02 eV has been taken off its energy there. For so large a misfit, larger cells changed the heats by up to 0.2 eV in our tests. No moment was put on the solute."]}, "run_times": {"this_property": ["Choice of a supercell: 3 s on 16 vCPUs (AMD EPYC).", "r²SCAN single point, 19 runs: from 22 s (16 atoms, 720 k-points) to 11 min (96 atoms, 120 k-points) on 16 vCPUs (AMD EPYC), summing to 2.0 h.", "r²SCAN relaxation in a fixed cell, 16 runs (96 atoms, 3×3×3 k-mesh): from 2.8 min (4 steps) to 5.5 min (5 steps) on 16 vCPUs (AMD EPYC), summing to 69 min.", "Together these used 51 vCPU-hours.", "Its runs, timed or not, include those on the perfect crystal, but not any shared ones behind its elements' energies and its competing phases."]}}